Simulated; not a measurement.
{"series": "A molecule parts over two of the surface's atoms (the etchant: HF; the proton's relay: none; the atoms to which its halves are drawn: a cation and AsH)", "what_changes": "the surface and its site", "about": "These values are gathered from the members' own records, and the series may have further members that aren't given here. A pair of members is compared in the methods that have both. The methods disagree on it if two put it in opposite orders, each by more than any stated margin, and it's otherwise too close to tell if one is within that margin. Signs are counted likewise. A percentage is null where the mean size is within the margin. Agreement between methods doesn't show that they're right.", "quantities": [{"quantity": "the barrier from the lowest earlier minimum on the surface to the saddle, in eV", "methods_and_checks": ["Plane-wave PAW DFT on slabs in the DFT code, with no zero-point terms. A learned potential proposed the structures, r²SCAN+rVV10 converged them, and any other method is a single point on those. This sort of step hasn't been checked against measurements. Where 17 saddles from the same search were set against experiments, mostly for small molecules on silicon and metals, r²SCAN+rVV10's energy from the gas was off by 0.38 eV on average (70% of their mean size), and too low in 16. RPBE has no dispersion term, so can put a state that dispersion binds, as it does a large adsorbed molecule, far too high. The methods' agreement is therefore also counted without it."], "members": [{"member": "GaAs(100)-(2×2), ending in As dimers with one H each; Ga and AsH", "r²SCAN+rVV10": 0.87, "HSE06-D3(BJ)": 1.05, "rev-vdW-DF2": 0.86, "RPBE": 0.98, "ωB97M-V": 1.01}, {"member": "GaAs(110), with one OH on each top Ga and one H on each top As; Ga and AsH", "note": "Its own record lists a doubt.", "r²SCAN+rVV10": 1.59, "HSE06-D3(BJ)": 1.76, "rev-vdW-DF2": 1.63, "RPBE": 1.86, "ωB97M-V": 1.67}], "agreement": {"margin": 0.03, "all methods but RPBE": {"on_each_member's_sign": {"agree": 2, "disagree": 0}, "on_each_pair's_order": {"agree": 1, "disagree": 0}}, "all methods": {"on_each_member's_sign": {"agree": 2, "disagree": 0}, "on_each_pair's_order": {"agree": 1, "disagree": 0}}, "HSE06-D3(BJ) against r²SCAN+rVV10": {"on_each_member's_sign": {"agree": 2, "disagree": 0}, "on_each_pair's_order": {"agree": 1, "disagree": 0}, "mean_difference": 0.175, "mean_absolute_difference_as_percent_of_the_mean_size": 14.2, "mean_absolute_difference_in_changes_between_members_as_percent_of_their_mean_size": 1.4}, "rev-vdW-DF2 against r²SCAN+rVV10": {"on_each_member's_sign": {"agree": 2, "disagree": 0}, "on_each_pair's_order": {"agree": 1, "disagree": 0}, "mean_difference": 0.015, "mean_absolute_difference_as_percent_of_the_mean_size": 2.0, "mean_absolute_difference_in_changes_between_members_as_percent_of_their_mean_size": 6.9}, "ωB97M-V against r²SCAN+rVV10": {"on_each_member's_sign": {"agree": 2, "disagree": 0}, "on_each_pair's_order": {"agree": 1, "disagree": 0}, "mean_difference": 0.11, "mean_absolute_difference_as_percent_of_the_mean_size": 8.9, "mean_absolute_difference_in_changes_between_members_as_percent_of_their_mean_size": 8.3}, "RPBE against r²SCAN+rVV10": {"on_each_member's_sign": {"agree": 2, "disagree": 0}, "on_each_pair's_order": {"agree": 1, "disagree": 0}, "mean_difference": 0.19, "mean_absolute_difference_as_percent_of_the_mean_size": 15.4, "mean_absolute_difference_in_changes_between_members_as_percent_of_their_mean_size": 22.2}}}, {"quantity": "the largest rise on the whole way from the reactants to the products, any desorption included, in eV", "methods_and_checks": ["Plane-wave PAW DFT on slabs in the DFT code, with no zero-point terms. A learned potential proposed the structures, r²SCAN+rVV10 converged them, and any other method is a single point on those. This sort of step hasn't been checked against measurements. Where 17 saddles from the same search were set against experiments, mostly for small molecules on silicon and metals, r²SCAN+rVV10's energy from the gas was off by 0.38 eV on average (70% of their mean size), and too low in 16. RPBE has no dispersion term, so can put a state that dispersion binds, as it does a large adsorbed molecule, far too high. The methods' agreement is therefore also counted without it."], "members": [{"member": "GaAs(100)-(2×2), ending in As dimers with one H each; Ga and AsH", "r²SCAN+rVV10": 0.87, "HSE06-D3(BJ)": 1.05, "rev-vdW-DF2": 0.86, "RPBE": 0.98, "ωB97M-V": 1.01}, {"member": "GaAs(110), with one OH on each top Ga and one H on each top As; Ga and AsH", "note": "Its own record lists a doubt.", "r²SCAN+rVV10": 1.59, "HSE06-D3(BJ)": 1.76, "rev-vdW-DF2": 1.63, "RPBE": 1.86, "ωB97M-V": 1.67}], "agreement": {"margin": 0.03, "all methods but RPBE": {"on_each_member's_sign": {"agree": 2, "disagree": 0}, "on_each_pair's_order": {"agree": 1, "disagree": 0}}, "all methods": {"on_each_member's_sign": {"agree": 2, "disagree": 0}, "on_each_pair's_order": {"agree": 1, "disagree": 0}}, "HSE06-D3(BJ) against r²SCAN+rVV10": {"on_each_member's_sign": {"agree": 2, "disagree": 0}, "on_each_pair's_order": {"agree": 1, "disagree": 0}, "mean_difference": 0.175, "mean_absolute_difference_as_percent_of_the_mean_size": 14.2, "mean_absolute_difference_in_changes_between_members_as_percent_of_their_mean_size": 1.4}, "rev-vdW-DF2 against r²SCAN+rVV10": {"on_each_member's_sign": {"agree": 2, "disagree": 0}, "on_each_pair's_order": {"agree": 1, "disagree": 0}, "mean_difference": 0.015, "mean_absolute_difference_as_percent_of_the_mean_size": 2.0, "mean_absolute_difference_in_changes_between_members_as_percent_of_their_mean_size": 6.9}, "ωB97M-V against r²SCAN+rVV10": {"on_each_member's_sign": {"agree": 2, "disagree": 0}, "on_each_pair's_order": {"agree": 1, "disagree": 0}, "mean_difference": 0.11, "mean_absolute_difference_as_percent_of_the_mean_size": 8.9, "mean_absolute_difference_in_changes_between_members_as_percent_of_their_mean_size": 8.3}, "RPBE against r²SCAN+rVV10": {"on_each_member's_sign": {"agree": 2, "disagree": 0}, "on_each_pair's_order": {"agree": 1, "disagree": 0}, "mean_difference": 0.19, "mean_absolute_difference_as_percent_of_the_mean_size": 15.4, "mean_absolute_difference_in_changes_between_members_as_percent_of_their_mean_size": 22.2}}}, {"quantity": "the saddle's energy from the gas, in eV", "methods_and_checks": ["Plane-wave PAW DFT on slabs in the DFT code, with no zero-point terms. A learned potential proposed the structures, r²SCAN+rVV10 converged them, and any other method is a single point on those. This sort of step hasn't been checked against measurements. Where 17 saddles from the same search were set against experiments, mostly for small molecules on silicon and metals, r²SCAN+rVV10's energy from the gas was off by 0.38 eV on average (70% of their mean size), and too low in 16. RPBE has no dispersion term, so can put a state that dispersion binds, as it does a large adsorbed molecule, far too high. The methods' agreement is therefore also counted without it."], "members": [{"member": "GaAs(100)-(2×2), ending in As dimers with one H each; Ga and AsH", "r²SCAN+rVV10": 0.55, "HSE06-D3(BJ)": 0.77, "rev-vdW-DF2": 0.6, "RPBE": 0.92, "ωB97M-V": 0.72}, {"member": "GaAs(110), with one OH on each top Ga and one H on each top As; Ga and AsH", "note": "Its own record lists a doubt.", "r²SCAN+rVV10": 0.7, "HSE06-D3(BJ)": 0.92, "rev-vdW-DF2": 0.8, "RPBE": 1.35, "ωB97M-V": 0.87}], "agreement": {"margin": 0.03, "all methods but RPBE": {"on_each_member's_sign": {"agree": 2, "disagree": 0}, "on_each_pair's_order": {"agree": 1, "disagree": 0}}, "all methods": {"on_each_member's_sign": {"agree": 2, "disagree": 0}, "on_each_pair's_order": {"agree": 1, "disagree": 0}}, "HSE06-D3(BJ) against r²SCAN+rVV10": {"on_each_member's_sign": {"agree": 2, "disagree": 0}, "on_each_pair's_order": {"agree": 1, "disagree": 0}, "mean_difference": 0.22, "mean_absolute_difference_as_percent_of_the_mean_size": 35.2, "mean_absolute_difference_in_changes_between_members_as_percent_of_their_mean_size": 0.0}, "rev-vdW-DF2 against r²SCAN+rVV10": {"on_each_member's_sign": {"agree": 2, "disagree": 0}, "on_each_pair's_order": {"agree": 1, "disagree": 0}, "mean_difference": 0.075, "mean_absolute_difference_as_percent_of_the_mean_size": 12.0, "mean_absolute_difference_in_changes_between_members_as_percent_of_their_mean_size": 33.3}, "ωB97M-V against r²SCAN+rVV10": {"on_each_member's_sign": {"agree": 2, "disagree": 0}, "on_each_pair's_order": {"agree": 1, "disagree": 0}, "mean_difference": 0.17, "mean_absolute_difference_as_percent_of_the_mean_size": 27.2, "mean_absolute_difference_in_changes_between_members_as_percent_of_their_mean_size": 0.0}, "RPBE against r²SCAN+rVV10": {"on_each_member's_sign": {"agree": 2, "disagree": 0}, "on_each_pair's_order": {"agree": 1, "disagree": 0}, "mean_difference": 0.51, "mean_absolute_difference_as_percent_of_the_mean_size": 81.6, "mean_absolute_difference_in_changes_between_members_as_percent_of_their_mean_size": 186.7}}}, {"quantity": "the adsorption energy, in eV", "methods_and_checks": ["Plane-wave PAW DFT on slabs in the DFT code, with no zero-point terms. A learned potential proposed the structures, r²SCAN+rVV10 converged them, and any other method is a single point on those. This sort of step hasn't been checked against measurements. Where 17 saddles from the same search were set against experiments, mostly for small molecules on silicon and metals, r²SCAN+rVV10's energy from the gas was off by 0.38 eV on average (70% of their mean size), and too low in 16. RPBE has no dispersion term, so can put a state that dispersion binds, as it does a large adsorbed molecule, far too high. The methods' agreement is therefore also counted without it."], "members": [{"member": "GaAs(100)-(2×2), ending in As dimers with one H each; Ga and AsH", "r²SCAN+rVV10": -0.32, "HSE06-D3(BJ)": -0.28, "rev-vdW-DF2": -0.26, "RPBE": -0.06, "ωB97M-V": -0.29}, {"member": "GaAs(110), with one OH on each top Ga and one H on each top As; Ga and AsH", "note": "Its own record lists a doubt.", "r²SCAN+rVV10": -0.89, "HSE06-D3(BJ)": -0.84, "rev-vdW-DF2": -0.84, "RPBE": -0.51, "ωB97M-V": -0.8}], "agreement": {"margin": 0.03, "all methods but RPBE": {"on_each_member's_sign": {"agree": 2, "disagree": 0}, "on_each_pair's_order": {"agree": 1, "disagree": 0}}, "all methods": {"on_each_member's_sign": {"agree": 2, "disagree": 0}, "on_each_pair's_order": {"agree": 1, "disagree": 0}}, "HSE06-D3(BJ) against r²SCAN+rVV10": {"on_each_member's_sign": {"agree": 2, "disagree": 0}, "on_each_pair's_order": {"agree": 1, "disagree": 0}, "mean_difference": 0.045, "mean_absolute_difference_as_percent_of_the_mean_size": 7.4, "mean_absolute_difference_in_changes_between_members_as_percent_of_their_mean_size": 1.8}, "rev-vdW-DF2 against r²SCAN+rVV10": {"on_each_member's_sign": {"agree": 2, "disagree": 0}, "on_each_pair's_order": {"agree": 1, "disagree": 0}, "mean_difference": 0.055, "mean_absolute_difference_as_percent_of_the_mean_size": 9.1, "mean_absolute_difference_in_changes_between_members_as_percent_of_their_mean_size": 1.8}, "ωB97M-V against r²SCAN+rVV10": {"on_each_member's_sign": {"agree": 2, "disagree": 0}, "on_each_pair's_order": {"agree": 1, "disagree": 0}, "mean_difference": 0.06, "mean_absolute_difference_as_percent_of_the_mean_size": 9.9, "mean_absolute_difference_in_changes_between_members_as_percent_of_their_mean_size": 10.5}, "RPBE against r²SCAN+rVV10": {"on_each_member's_sign": {"agree": 2, "disagree": 0}, "on_each_pair's_order": {"agree": 1, "disagree": 0}, "mean_difference": 0.32, "mean_absolute_difference_as_percent_of_the_mean_size": 52.9, "mean_absolute_difference_in_changes_between_members_as_percent_of_their_mean_size": 21.1}}}, {"quantity": "the reaction energy, in eV", "methods_and_checks": ["Plane-wave PAW DFT on slabs in the DFT code, with no zero-point terms. A learned potential proposed the structures, r²SCAN+rVV10 converged them, and any other method is a single point on those. This sort of step hasn't been checked against measurements. Where 17 saddles from the same search were set against experiments, mostly for small molecules on silicon and metals, r²SCAN+rVV10's energy from the gas was off by 0.38 eV on average (70% of their mean size), and too low in 16. RPBE has no dispersion term, so can put a state that dispersion binds, as it does a large adsorbed molecule, far too high. The methods' agreement is therefore also counted without it."], "members": [{"member": "GaAs(100)-(2×2), ending in As dimers with one H each; Ga and AsH", "note": "Its path ends as F (on 2 Ga) + *AsH–H.", "r²SCAN+rVV10": -0.25, "HSE06-D3(BJ)": 0.08, "rev-vdW-DF2": -0.27, "RPBE": -0.09, "ωB97M-V": -0.23}, {"member": "GaAs(110), with one OH on each top Ga and one H on each top As; Ga and AsH", "note": "Its own record lists a doubt. Its path ends as F (on 1 Ga) + *AsH–H. It's to the lowest product found, which is at another bond or site than the path. The path's own is -0.07 eV in r²SCAN+rVV10. The lowest product also has Ga37–As60 parted, which its energy includes. In the lowest product F97 lies 2.0 Å under As60, where it may not get directly from the gas.", "r²SCAN+rVV10": -0.24, "HSE06-D3(BJ)": 0.11, "rev-vdW-DF2": -0.12, "RPBE": 0.24, "ωB97M-V": -0.14}], "agreement": {"margin": 0.03, "all methods but RPBE": {"on_each_member's_sign": {"agree": 0, "disagree": 2}, "on_each_pair's_order": {"agree": 0, "disagree": 0, "too_close_to_tell": 1}}, "all methods": {"on_each_member's_sign": {"agree": 0, "disagree": 2}, "on_each_pair's_order": {"agree": 0, "disagree": 0, "too_close_to_tell": 1}}, "HSE06-D3(BJ) against r²SCAN+rVV10": {"on_each_member's_sign": {"agree": 0, "disagree": 2}, "on_each_pair's_order": {"agree": 0, "disagree": 0, "too_close_to_tell": 1}, "mean_difference": 0.34, "mean_absolute_difference_as_percent_of_the_mean_size": 138.8, "mean_absolute_difference_in_changes_between_members_as_percent_of_their_mean_size": null}, "rev-vdW-DF2 against r²SCAN+rVV10": {"on_each_member's_sign": {"agree": 2, "disagree": 0}, "on_each_pair's_order": {"agree": 0, "disagree": 0, "too_close_to_tell": 1}, "mean_difference": 0.05, "mean_absolute_difference_as_percent_of_the_mean_size": 28.6, "mean_absolute_difference_in_changes_between_members_as_percent_of_their_mean_size": null}, "ωB97M-V against r²SCAN+rVV10": {"on_each_member's_sign": {"agree": 2, "disagree": 0}, "on_each_pair's_order": {"agree": 0, "disagree": 0, "too_close_to_tell": 1}, "mean_difference": 0.06, "mean_absolute_difference_as_percent_of_the_mean_size": 24.5, "mean_absolute_difference_in_changes_between_members_as_percent_of_their_mean_size": null}, "RPBE against r²SCAN+rVV10": {"on_each_member's_sign": {"agree": 1, "disagree": 1}, "on_each_pair's_order": {"agree": 0, "disagree": 0, "too_close_to_tell": 1}, "mean_difference": 0.32, "mean_absolute_difference_as_percent_of_the_mean_size": 130.6, "mean_absolute_difference_in_changes_between_members_as_percent_of_their_mean_size": null}}}]}